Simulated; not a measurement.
{"formula": "Hf2Be17", "space_group": "R-3m", "property": "electric field gradients and quadrupole couplings", "method": {"name": "r²SCAN", "program": "dft", "known_error": "In our tests on 74 crystals, 83 quadrupole couplings of various elements lay typically 10% from the measured ones, and within 25% four times in five, though small ones can be far off."}, "notes": ["The gradients are for atoms at rest. Vzz is the tensor's principal value of largest size. A coupling is the size of eQVzz/h, for the isotope's tabulated quadrupole moment Q (Stone, IAEA, INDC(NDS)-0833, 2021). A site's number counts its element's sites in the structure's order.", "Spin–orbit coupling is left out, which can move the gradients at and beside Hf. In our tests it moved some heavy elements' by next to nothing, and Bi's in Bi₂Se₃ by over half."], "caution": "Some of these results are doubtful; see the notes after them.", "structure": {"cell": {"a": 7.466, "c": 10.897}, "sites": [["Hf", "6c", 0, 0, 0.3378], ["Be", "6c", 0, 0, 0.0969], ["Be", "9d", 0.5, 0, 0.5], ["Be", "18f", 0.2886, 0, 0], ["Be", "18h", 0.1656, 0.8344, 0.4906]], "relaxed_in": "r²SCAN", "starting_structure": "a calculated one from the Materials Project"}, "values": {"sites": {"Hf": {"Vzz_1e21_V_per_m2": -2.7, "asymmetry": 0.0, "isotope": "177Hf", "quadrupole_coupling_size_MHz": 220, "highest_NQR_line_MHz": 47.2}, "Be1": {"Vzz_1e21_V_per_m2": -0.24, "asymmetry": 0.0, "Vzz_axis": "along c (towards a neighbouring Be)", "isotope": "9Be", "quadrupole_coupling_size_MHz": 0.304, "highest_NQR_line_MHz": 0.152}, "Be2": {"Vzz_1e21_V_per_m2": -0.12, "asymmetry": 0.81, "Vzz_axis": "at 44° to its shortest bond (to Be)", "isotope": "9Be", "quadrupole_coupling_size_MHz": 0.153, "highest_NQR_line_MHz": 0.085}, "Be3": {"Vzz_1e21_V_per_m2": -0.28, "asymmetry": 0.75, "Vzz_axis": "at 52° to its shortest bond (to Be)", "isotope": "9Be", "quadrupole_coupling_size_MHz": 0.364, "highest_NQR_line_MHz": 0.198}, "Be4": {"Vzz_1e21_V_per_m2": 0.1, "asymmetry": 0.64, "Vzz_axis": "at 84° to its shortest bond (to Be)", "isotope": "9Be", "quadrupole_coupling_size_MHz": 0.124, "highest_NQR_line_MHz": 0.066}}}, "ground_state": {"method": "r²SCAN", "program": "dft", "energy_above_hull_meV_per_atom": 0, "magnetic_order": "none"}, "notes_on_the_results": {"notes": ["At Hf, a coarser mesh of k-points may change the gradient by up to a quarter, or by 0.04 × 10²¹ V/m² where it is small.", "Where the asymmetry is near 1, Vzz's sign and axis say little."]}, "run_times": {"this_property": ["r²SCAN single point with electric field gradients, 2 runs (19 atoms): 6 s (9×9×9 k-mesh) and 9 s (11×11×11 k-mesh) on 16 vCPUs (AMD EPYC)."]}}